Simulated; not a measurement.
{"formula": "CaWO4", "space_group": "I4_1/a", "property": "Seebeck coefficient against doping and temperature", "of": {"carriers": "holes"}, "method": {"name": "Boltzmann equation at a constant relaxation time, on r²SCAN's bands with spin–orbit coupling", "program": "The DFT code and BoltzTraP2 26.3.1", "known_error": "In our only tests with gaps over 1 eV in r²SCAN, on three oxides and TiCoSb, whose gaps reach 2.2 eV, it fell short of all 14 measured coefficients, typically by a third."}, "notes": ["BoltzTraP2 interpolated the bands from 63 k-points that symmetry leaves distinct, and misses further points near the edges by about 1 meV.", "Each mass is that of one parabolic band with as many holes and the same conductivity or Seebeck coefficient.", "The values without an axis are for grains of all orientations side by side.", "While one sign of carrier conducts, the coefficient depends on how the relaxation time changes with energy, and not on its length. The second set of values has scattering in proportion to the density of states, which in doped crystals missed measurements by more, nearly always falling short, and sometimes had the wrong sign.", "Doping only moves the Fermi level in the static crystal's bands, which is crude at 10²¹ per cm³. Phonon drag and polarons are left out, and whether the crystal can be so doped or so heated isn't calculated.", "The remaining notes are on the crystal's structure and ground state.", "In a wide-gap oxide of Ti, V, Nb, Ta, Mo or W, the gap in r²SCAN is typically 0 to 15% below the measured edge of absorption, by our tests."], "caution": "Some of these results are doubtful; see the notes after them.", "values": {"net_doping_per_cm3": [1e+18, 1e+19, 1e+20, 1e+21], "seebeck_coefficient_microvolt_per_K": {"300 K": [699, 502, 312, 159], "600 K": [809, 610, 413, 222], "900 K": [850, 651, 453, 256]}, "seebeck_coefficient_with_scattering_by_density_of_states_microvolt_per_K": {"300 K": [580, 382, 194, 74], "600 K": [718, 520, 325, 152], "900 K": [786, 587, 390, 201]}, "seebeck_coefficient_by_axis_microvolt_per_K": {"a": {"300 K": [702, 505, 315, 160], "600 K": [808, 610, 412, 220], "900 K": [846, 648, 449, 252]}, "c": {"300 K": [655, 458, 270, 145], "600 K": [815, 618, 422, 244], "900 K": [902, 705, 507, 317]}}, "conductivity_over_relaxation_time_1e18_per_ohm_m_s": {"300 K": [0.0083, 0.083, 0.8, 7.0], "600 K": [0.0063, 0.063, 0.62, 5.9], "900 K": [0.005, 0.05, 0.49, 4.7]}, "conductivity_over_relaxation_time_by_axis_1e18_per_ohm_m_s": {"a": {"300 K": [0.012, 0.12, 1.1, 10], "600 K": [0.0089, 0.089, 0.88, 8.3], "900 K": [0.007, 0.07, 0.69, 6.6]}, "c": {"300 K": [0.0017, 0.017, 0.15, 1.0], "600 K": [0.0011, 0.011, 0.1, 0.95], "900 K": [0.00096, 0.0096, 0.096, 0.94]}}, "fermi_level_below_the_valence_band_top_eV": {"300 K": [-0.14, -0.08, -0.01, 0.06], "600 K": [-0.35, -0.23, -0.11, 0.02], "900 K": [-0.59, -0.41, -0.23, -0.04]}, "conductivity_mass_in_electron_masses": {"300 K": [3.4, 3.4, 3.5, 4.0], "600 K": [4.5, 4.5, 4.5, 4.8], "900 K": [5.7, 5.7, 5.7, 6.0]}, "seebeck_mass_in_electron_masses": {"300 K": [4.9, 4.9, 5.2, 6.6], "600 K": [5.7, 5.7, 5.8, 5.8], "900 K": [5.2, 5.3, 5.2, 5.1]}, "highest_power_factor_over_relaxation_time_1e10_W_per_m_K2_s": {"300 K": 18, "600 K": 29, "900 K": 31}, "doping_at_that_power_factor_per_cm3": {"300 K": 1e+21, "600 K": 1e+21, "900 K": 1e+21}, "seebeck_coefficient_at_that_power_factor_microvolt_per_K": {"300 K": 159, "600 K": 222, "900 K": 256}, "gap_of_these_bands_eV": 4.56}, "structure": {"origin_choice": 2, "cell": {"a": 5.243, "c": 11.341}, "sites": [["Ca", "4a", 0, 0.25, 0.125], ["W", "4b", 0, 0.25, 0.625], ["O", "16f", 0.1535, 0.0087, 0.711]], "relaxed_in": "r²SCAN", "starting_structure": "a calculated one from the Materials Project"}, "ground_state": {"method": "r²SCAN", "program": "dft", "energy_above_hull_meV_per_atom": 0, "magnetic_order": "none"}, "notes_on_the_results": {"notes": ["The bands have a gap of 4.56 eV, against a gap of 4.60 eV without spin–orbit coupling.", "Within 0.3 eV of their top, the valence bands have maxima at Γ (one valley), at Γ (one valley, 0.06 eV lower) and at a point near k = (0, 0, 0.45) (2 valleys, 0.25 eV lower). Here k is in the reciprocal axes of the conventional cell. Valleys with a barrier of under 15 meV between them count as one.", "The highest power factor is sought among the dopings of 10¹⁷ to 10²¹ per cm³ that give the coefficient the carriers' own sign, and leave the Fermi level within 0.5 eV of the gap. At 300, 600 and 900 K it is still rising at one of those limits.", "The remaining notes are on the crystal's structure and ground state.", "The crystal's relaxation began in space group C2/c with 12 atoms in the primitive cell, and ended within 0.03 Å of the higher symmetry of space group I4_1/a.", "An estimate puts this formula's other structure higher. It rests on a stored DFT result in the DFT code's r²SCAN+rVV10, shifted by a fit to the scale of the DFT code's r²SCAN. Only the shift depends on a structure that a learned potential relaxed."]}, "run_times": {"this_property": ["r²SCAN+SOC single point with band energies, 2 runs (12 atoms, 75 k-points): 15 s (bands at 39 k-points) and 46 s (bands at 52 k-points) on 16 vCPUs (AMD EPYC).", "BoltzTraP2, band interpolation and Boltzmann transport (12 atoms, 11 bands, 63 irreducible k-points): 7 s on 4 vCPUs (AMD EPYC).", "BoltzTraP2, band interpolation and search for valleys (12 atoms, 11 bands, 63 irreducible k-points): 3 s on 4 vCPUs (AMD EPYC).", "Together these used 17 vCPU-minutes."]}}